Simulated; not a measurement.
{"formula": "La5Ru2Pt", "space_group": "I4/mcm", "property": "Mössbauer parameters", "of": {"nucleus": "99Ru"}, "method": {"name": "r²SCAN", "program": "dft", "known_error": "In our tests its isomer shifts missed 11 measured ones by 0.06 mm/s on average, of a range of 1.9."}, "notes": ["The parameters are for atoms at rest. Velocities are for the γ ray of 89.4 keV. The coupling is eQVzz, for the excited level's tabulated quadrupole moment Q of +231 mb (Stone, IAEA, INDC(NDS)-0833, 2021).", "The isomer shift is against Ru metal, from the density at the nucleus by a straight line that is fitted to the measured shifts of 11 sites. Four of those are complex ions, which we calculated in salts of our own choice. We haven't compared this nucleus's calculated couplings with measured ones.", "Spin–orbit coupling is left out, which can move the gradients at and beside Pt. In our tests it moved some heavy elements' by next to nothing, and Bi's in Bi₂Se₃ by over half."], "values": {"sites": {"Ru": {"isomer_shift_mm_per_s": 0.17, "quadrupole_coupling_mm_per_s": -0.42, "Vzz_1e21_V_per_m2": -5.41, "asymmetry": 0.34, "Vzz_axis": "at right angles to c (towards a neighbouring Ru)"}}}, "structure": {"cell": {"a": 7.789, "c": 14.001}, "sites": [["La", "4c", 0, 0, 0], ["La", "16l", 0.1704, 0.6704, 0.1363], ["Ru", "8h", 0.3608, 0.8608, 0], ["Pt", "4a", 0, 0, 0.25]], "relaxed_in": "r²SCAN", "starting_structure": "a calculated one from the Alexandria database"}, "ground_state": {"method": "r²SCAN", "program": "dft", "energy_above_hull_meV_per_atom": 46, "magnetic_order": "none"}, "notes_on_the_results": {"notes": ["By Löwdin's projections, Ru's d orbitals hold 7.53 electrons, and dxy + dx²−y² − (dxz + dyz)/2 − dz² is +0.06, with z along the axis of Vzz. These counts move charge from anions to cations, so they compare only between sites with like neighbours, and to about 0.03 electron. A positive imbalance makes Vzz more positive, but uneven p orbitals, which aren't counted, often outweigh it."]}, "run_times": {"this_property": ["r²SCAN single point with electric field gradients, 2 runs (16 atoms): 14 s (245 k-points) and 16 s (432 k-points) on 16 vCPUs (AMD EPYC).", "r²SCAN single point (16 atoms, 245 k-points): 19 s on 16 vCPUs (AMD EPYC).", "Together these used 13 vCPU-minutes."]}}